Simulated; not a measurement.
{"formula": "BaLa2In2S7", "space_group": "Pbam", "property": "electronic permittivity and Born charges", "method": {"name": "HSE06 perturbation theory, with the ions held, on the structure from r²SCAN", "program": "dft", "known_error": "In our tests of HSE06 on 19 crystals without moments, the electronic permittivity was typically 2% from the measured one, and at worst 35% too low."}, "notes": ["Those differ slightly, which adds to the error of any difference between the runs, and can by itself fail a check.", "The indices and the reflectance, at normal incidence, hold well below the gap and above the vibrations, and the polarisability is by Clausius and Mossotti's relation. A single permittivity is a mean over directions, and the single index and the reflectance follow from the mean electronic permittivity. The principal indices are listed lowest first, and the birefringence is their spread.", "Tensors have x along a and y in the plane of a and b, and a Born tensor is that of the atom at its site's listed position, with a row for each direction of the field. An element's sites are numbered in the structure's order.", "The structure's stability wasn't tested in HSE06.", "The remaining notes are on the crystal's structure and ground state.", "The gap in r²SCAN is typically 20 to 30% too narrow, by our tests."], "caution": "Some of these results are doubtful; see the notes after them.", "structure": {"cell": {"a": 11.678, "b": 12.505, "c": 4.09}, "sites": [["Ba", "2a", 0, 0, 0], ["La", "4g", 0.1195, 0.3551, 0], ["In", "4h", 0.2087, 0.6212, 0.5], ["S", "2d", 0, 0.5, 0.5], ["S", "4g", 0.1402, 0.7141, 0], ["S", "4h", 0.0861, 0.1944, 0.5], ["S", "4h", 0.2136, 0.9373, 0.5]], "relaxed_in": "r²SCAN", "starting_structure": "a calculated one from the Open Quantum Materials Database"}, "values": {"electronic_permittivity": 6.06, "refractive_index": 2.46, "principal_refractive_indices": [2.447, 2.463, 2.475], "birefringence": 0.028, "reflectance_below_the_gap": 0.178, "electronic_polarisability_Å3_per_formula_unit": 44.8, "electronic_permittivity_tensor": [[5.99, 0, 0], [0, 6.07, 0], [0, 0, 6.13]], "born_charges_e": [{"site": "Ba", "mean": 3.11, "tensor": [[3.32, 0.07, 0], [0.14, 3.16, 0], [0, 0, 2.85]]}, {"site": "La", "mean": 4.01, "tensor": [[3.5, -0.42, 0], [0.07, 3.86, 0], [0, 0, 4.66]]}, {"site": "In", "mean": 3.12, "tensor": [[3.34, 0.6, 0], [0.69, 3.09, 0], [0, 0, 2.92]]}, {"site": "S1", "mean": -2.83, "tensor": [[-3.04, -0.02, 0], [0.11, -2.7, 0], [0, 0, -2.75]]}, {"site": "S2", "mean": -2.24, "tensor": [[-2.36, -0.41, 0], [-0.44, -1.79, 0], [0, 0, -2.59]]}, {"site": "S3", "mean": -2.63, "tensor": [[-2.15, 0.26, 0], [0.22, -3.0, 0], [0, 0, -2.75]]}, {"site": "S4", "mean": -2.38, "tensor": [[-2.47, 0.28, 0], [0.42, -2.4, 0], [0, 0, -2.29]]}]}, "ground_state": {"method": "r²SCAN", "program": "dft", "energy_above_hull_meV_per_atom": 0, "magnetic_order": "none"}, "notes_on_the_results": {"notes": ["The field's k-mesh was a little too coarse. So HSE06's response is corrected by two thirds of the change that r²SCAN shows from that mesh to a converged one, since HSE06's electronic permittivity changed by about that share in our tests. Uncorrected, the mean electronic permittivity is 5.89."]}, "run_times": {"this_property": ["HSE06 single point (24 atoms, 8 k-points): 20 s on 16 vCPUs (AMD EPYC).", "HSE06 DFPT permittivity and Born charges with their ground state (24 atoms, 8 k-points): 25 min on 32 vCPUs (Intel Xeon).", "r²SCAN DFPT permittivity and Born charges with their ground state (24 atoms, 8 k-points): 62 s on 16 vCPUs (AMD EPYC).", "r²SCAN DFPT permittivity and Born charges with their ground state (24 atoms, 32 k-points, further k-points of its own for the field's response): 4.2 min on 16 vCPUs (Intel Xeon).", "Together these used 15 vCPU-hours."]}}